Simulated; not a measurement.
{"formula": "ScPdZn11", "space_group": "C2/m", "property": "relaxed structure and formation energy", "method": {"name": "r²SCAN", "program": "dft", "known_error": "On alloys and other crystals with few anions or none in our tests, it missed measured formation enthalpies by 0.05 eV per atom and volumes by 1.5% on average. Its competing phases and elements may have used any of our builds. Put on one zero, their energies agreed within 0.13 meV per atom in nine of ten, but about one magnetic run in fifty ended in another state."}, "notes": ["A learned potential took the relaxation's first steps, and DFT finished it. No distortion of lower symmetry was looked for, except any that an order of spins or orbitals brings, so the crystal may be unstable against one.", "The hull is built from a list of measured and predicted phases of these elements, in the same method. Most of those were relaxed by a learned potential and then loosely by DFT, which in a few left the potential's cell as it was.", "In our tests the cohesive energies of 22 transition metals missed by 0.4 eV per atom on average, and a compound carries its elements' errors in proportion.", "The states at the Fermi level are averaged over about 0.1 eV.", "A label such as Zn1 counts that element's sites, in the structure's order.", "The formation energy is relative to hcp Sc (ferromagnetic in r²SCAN, unlike the real metal; the moments lower that metal by about 40 meV per Sc atom), fcc Pd (ferromagnetic in r²SCAN, unlike the real metal; the moments lower that metal by about 10 meV per Pd atom) and hcp Zn.", "Our list of phases has no other structure of this formula, so none was compared."], "values": {"formation_energy_eV_per_atom": -0.243, "energy_above_hull_meV_per_atom": 24, "cohesive_energy_eV_per_atom": 2.11, "band_gap_eV": 0.0, "states_at_fermi_level_per_eV_per_atom": 0.36, "unenhanced_sommerfeld_coefficient_mJ_per_K2_per_mol_of_atoms": 0.85, "density_g_per_cm3": 7.5, "volume_Å3_per_atom": 14.84, "magnetic_order": "none", "dimensions_of_bonding": 3, "is_polar": false, "nearest_neighbours_Å": {"Pd–Zn": 2.53, "Zn–Zn": 2.53, "Sc–Zn": 3.06}, "neighbours": {"Sc": "18 Zn at 3.06 to 3.35 Å and 2 Pd at 3.32 Å", "Pd": "10 Zn (2 at 2.53, 4 at 2.57 and 4 at 2.65 Å) and 2 Sc at 3.32 Å [icosahedron]", "Zn1": "2 Pd at 2.53 Å, 8 Zn (4 at 2.54 and 4 at 2.69 Å) and 2 Sc at 3.35 Å [icosahedron]", "Zn2": "10 Zn at 2.53 to 2.68 Å and 2 Sc at 3.34 Å [icosahedron]", "Zn3": "9 Zn at 2.53 to 2.83 Å, 1 Pd at 2.57 Å and 2 Sc at 3.14 Å [distorted icosahedron]", "Zn4": "12 Zn at 2.61 to 3.20 Å, 1 Pd at 2.65 Å and 1 Sc at 3.06 Å"}, "lowest_mixture_of_other_formulas": [{"formula": "Sc2Zn17", "space_group": "R-3m", "share_of_atoms": 0.602, "formation_energy_eV_per_atom": -0.212, "structure_is_by_analogy": true}, {"formula": "PdZn3", "space_group": "I4/mmm", "share_of_atoms": 0.308, "formation_energy_eV_per_atom": -0.376, "structure_is_from": "the Materials Project"}, {"formula": "Sc3Zn17", "space_group": "Im-3", "share_of_atoms": 0.09, "formation_energy_eV_per_atom": -0.263, "structure_is_from": "the Materials Project"}], "energy_above_that_mixture_meV_per_atom": 24}, "structure": {"cell": {"a": 5.058, "b": 12.357, "c": 6.649, "beta": 111.84}, "sites": [["Sc", "2a", 0, 0, 0], ["Pd", "2c", 0, 0, 0.5], ["Zn", "2d", 0, 0.5, 0.5], ["Zn", "4e", 0.25, 0.25, 0], ["Zn", "8j", 0.1028, 0.393, 0.2114], ["Zn", "8j", 0.1679, 0.1749, 0.3512]], "relaxed_in": "r²SCAN", "before_relaxation": {"source": "a calculated one from the Alexandria database", "space_group": "C2/m", "cell": {"a": 5.182, "b": 12.489, "c": 6.716, "beta": 111.95}, "sites": [["Sc", "2a", 0, 0, 0], ["Pd", "2c", 0, 0, 0.5], ["Zn", "2d", 0, 0.5, 0.5], ["Zn", "4e", 0.25, 0.25, 0], ["Zn", "8j", 0.1034, 0.3931, 0.211], ["Zn", "8j", 0.1679, 0.1746, 0.3502]]}}, "notes_on_the_results": {"notes": ["No lower state came from starting with parallel or opposed spins."]}, "run_times": {"relaxation_and_ground_state": ["The learned potential PET-MAD, first guess at the structure, which DFT may not use (13 atoms): 11 s on 4 vCPUs (AMD EPYC).", "r²SCAN single point, 2 runs (13 atoms): 14 s (192 k-points, light settings) and 21 s (48 k-points, spin-polarised) on 4 vCPUs (AMD EPYC).", "r²SCAN single point, 8 runs: from 11 s (13 atoms, 192 k-points, spin-polarised, light settings) to 38 s (26 atoms, 96 k-points, spin-polarised, light settings) on 16 vCPUs (AMD EPYC), summing to 2.8 min.", "r²SCAN relaxation, 2 runs (13 atoms): 15 s (240 k-points, 5 steps) and 23 s (450 k-points, 4 steps) on 16 vCPUs (AMD EPYC).", "r²SCAN single point with band energies (13 atoms, 240 k-points, bands at 338 k-points): 19 s on 16 vCPUs (AMD EPYC).", "Together these used 63 vCPU-minutes."]}}